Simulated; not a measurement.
{"formula": "CsRb2AgS2", "space_group": "Pnnm", "property": "band gap", "method": {"name": "HSE06, without phonons or spin–orbit coupling, but for the values that name the coupling", "program": "dft", "known_error": "In our tests on 80 compounds of Cu or Ag, HSE06 missed the measured gap by 0.35 eV on average, and was usually too narrow."}, "notes": ["HSE06's band edges were sought on its k-mesh, at points where the ground state's bands lie at or near their edges, and where its own levels pointed to a narrower gap. So a place that symmetry doesn't fix is usually taken from those bands, and is only rough.", "Coordinates of k are in the reciprocal axes of the conventional cell."], "structure": {"cell": {"a": 8.245, "b": 8.242, "c": 5.927}, "sites": [["Cs", "2a", 0, 0, 0], ["Rb", "4g", 0.3844, 0.2396, 0], ["Ag", "2c", 0, 0.5, 0], ["S", "4g", 0.2541, 0.6257, 0]], "relaxed_in": "r²SCAN+rVV10", "starting_structure": "a calculated one from the Alexandria database"}, "values": {"band_gap_eV": 3.31, "gap_type": "indirect", "valence_top_at": "near k = (0.5, 0.5, 0.25)", "conduction_bottom_at": "Γ", "least_direct_gap_eV": 3.48, "least_direct_gap_at": "Γ", "band_gap_with_spin_orbit_eV": 3.29}, "ground_state": {"method": "r²SCAN+rVV10", "program": "dft", "energy_above_hull_meV_per_atom": 0, "band_gap_eV": 2.68, "magnetic_order": "none"}, "notes_on_the_results": {"notes": ["The gap with spin–orbit coupling is HSE06's, less the 0.02 eV that the coupling takes from the gap in r²SCAN on this structure."]}, "run_times": {"this_property": ["HSE06 single point with band energies (12 atoms, 36 k-points, bands at 7 k-points): 20 s on 16 vCPUs (Intel Xeon).", "r²SCAN single point, 2 runs (12 atoms): 19 s (24 k-points) and 37 s (120 k-points) on 4 vCPUs (Intel Xeon).", "r²SCAN single point with band energies, 2 runs (12 atoms, 24 k-points): 16 s (bands at 15 k-points) and 43 s (bands at 36 k-points) on 4 vCPUs (Intel Xeon).", "r²SCAN+SOC single point with band energies (12 atoms, 24 k-points, with a search for the band edges over many further k-points): 16 s on 16 vCPUs (Intel Xeon).", "Together these used 17 vCPU-minutes.", "Of these, the runs added for a study of the band edges with spin–orbit coupling (methods run: r²SCAN, r²SCAN+SOC) used 12 vCPU-minutes.", "A calculation may also rest on runs that weren't added for it."]}}